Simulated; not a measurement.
{"formula": "CuMgO2", "space_group": "Cmmm", "property": "relaxed structure and formation energy", "method": {"name": "r²SCAN", "program": "dft", "known_error": "On oxides and halides in our tests, it missed measured formation enthalpies by 0.07 eV per atom and volumes by 1% on average. Its competing phases and elements may have used any of our builds. Put on one zero, their energies agreed within 0.13 meV per atom in nine of ten, but about one magnetic run in fifty ended in another state."}, "notes": ["A learned potential took the relaxation's first steps, and DFT finished it. No distortion of lower symmetry was looked for, except any that an order of spins or orbitals brings, so the crystal may be unstable against one.", "The hull is built from a list of measured and predicted phases of these elements, in the same method. Most of those were relaxed by a learned potential and then loosely by DFT, which in a few left the potential's cell as it was.", "In our tests the cohesive energies of 22 transition metals missed by 0.4 eV per atom on average, and a compound carries its elements' errors in proportion.", "A label such as Cu1 counts that element's sites, in the structure's order.", "The formation energy is relative to fcc Cu, hcp Mg and O₂ molecules.", "Without a U, r²SCAN can turn an insulating oxide or halide with moments into a metal.", "r²SCAN can give a metal moments that are too large, or that the real one lacks, and can choose the wrong order."], "caution": "Some of these results are doubtful; see the notes after them.", "structure": {"cell": {"a": 5.467, "b": 10.644, "c": 2.861}, "sites": [["Cu", "2a", 0, 0, 0], ["Cu", "2b", 0.5, 0, 0], ["Mg", "4f", 0.25, 0.25, 0.5], ["O", "4i", 0, 0.1742, 0], ["O", "4j", 0, 0.3889, 0.5]], "relaxed_in": "r²SCAN", "before_relaxation": {"source": "a calculated one from the Alexandria database", "space_group": "Cmmm", "cell": {"a": 5.558, "b": 10.699, "c": 2.906}, "sites": [["Cu", "2a", 0, 0, 0], ["Cu", "2b", 0.5, 0, 0], ["Mg", "4f", 0.25, 0.25, 0.5], ["O", "4i", 0, 0.1755, 0], ["O", "4j", 0, 0.3887, 0.5]]}}, "values": {"formation_energy_eV_per_atom": -1.74, "energy_above_hull_meV_per_atom": 132, "cohesive_energy_eV_per_atom": 4.56, "band_gap_eV": 0.0, "states_at_fermi_level_per_eV_per_atom": 0.26, "unenhanced_sommerfeld_coefficient_mJ_per_K2_per_mol_of_atoms": 0.62, "density_g_per_cm3": 4.78, "volume_Å3_per_atom": 10.41, "magnetic_order": "antiferromagnetic", "kind_of_order_is_decided_in_this_method": true, "net_moment_μB_per_formula_unit": 0.0, "dimensions_of_bonding": 3, "is_polar": false, "nearest_neighbours_Å": {"Cu–O": 1.85, "Mg–O": 2.01}, "neighbours": {"Cu1": "2 O at 1.85 Å (180° apart) and 4 Cu (2 at 2.73 and 2 at 2.86 Å)", "Cu2": "4 O at 1.86 Å and 2 Cu at 2.73 Å [CuO₄ square, angles 79 to 101°]", "Mg": "6 O (2 at 2.01 and 4 at 2.14 Å) [MgO₆ octahedron, angles 81 to 99°]", "O1": "1 Cu at 1.85 Å and 4 Mg at 2.14 Å", "O2": "2 Cu at 1.86 Å and 2 Mg at 2.01 Å"}, "shortest_distances_of_other_pairs_Å": {"Mg–Mg": 2.73, "Cu–Mg": 3.32}, "lowest_mixture_of_other_formulas": [{"formula": "CuO", "space_group": "C2/c", "share_of_atoms": 0.5, "formation_energy_eV_per_atom": -0.771, "structure_is_from": "the Materials Project"}, {"formula": "MgO", "space_group": "Fm-3m", "share_of_atoms": 0.5, "formation_energy_eV_per_atom": -2.973, "structure_is_from": "the Materials Project"}], "energy_above_that_mixture_meV_per_atom": 132}, "notes_on_the_results": {"notes": ["The states at the Fermi level are averaged over about 0.1 eV. Its bands overlap so little that this average may be what gives it most of them, so they and the Sommerfeld coefficient are only rough.", "Through its 2 O, Cu1 shares corners with 8 Mg. Through its 4 O, Cu2 shares edges with 2 Cu, and corners with 8 Mg. Through its 6 O, Mg shares faces with 2 Mg, edges with 2 Mg, and corners with 8 Cu and 4 Mg (Mg–O–Mg 136°).", "Another structure of this formula, one from the Materials Project in space group Cmme, lies 94 meV per atom below the crystal. That structure has a formation energy of −1.834 eV per atom and 9.4 Å³ per atom, and is listed with 8 atoms in its primitive cell. On its own mesh of k-points, that structure's gap is 0.7 eV in r²SCAN (a full calculation may find another magnetic order, and a gap that differs by about 1 eV).", "It has no gap, as the valence and conduction bands overlap, by at least 0.03 eV."]}, "run_times": {"relaxation_and_ground_state": ["The learned potential PET-MAD, first guess at the structure, which DFT may not use (8 atoms): 17 s on 4 vCPUs (AMD EPYC).", "r²SCAN single point, 14 runs: from 7 s (8 atoms, 224 k-points, light settings) to 16 s (8 atoms, 240 k-points, spin-polarised, light settings) on 4 vCPUs (AMD EPYC), summing to 2.7 min.", "r²SCAN single point, 5 runs (spin-polarised): from 9 s (16 atoms, 120 k-points, light settings) to 15 s (16 atoms, 560 k-points) on 16 vCPUs (AMD EPYC), summing to 57 s.", "r²SCAN relaxation, 3 runs (spin-polarised): from 11 s (8 atoms, 448 k-points, 5 steps) to 21 s (16 atoms, 560 k-points, 4 steps) on 16 vCPUs (AMD EPYC), summing to 47 s.", "r²SCAN single point with band energies, 5 runs (16 atoms, 560 k-points, spin-polarised): from 15 s (bands at 7 k-points) to 32 s (bands at 252 k-points) on 16 vCPUs (AMD EPYC), summing to 2.0 min.", "Together these used 72 vCPU-minutes."]}}